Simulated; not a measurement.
{"formula": "Tl2Ni3S4", "space_group": "Fmmm", "property": "band gap", "method": {"name": "HSE06, without phonons or spin–orbit coupling, but for the values that name the coupling", "program": "dft", "known_error": "In our tests on eight compounds of Cr, Fe, Co or Ni without moments, HSE06's gap was always wider than the measured one, by 0.5 to 2.3 eV, about as much as it lay above plain r²SCAN's."}, "notes": ["HSE06's band edges were sought on its k-mesh, at points where the ground state's bands lie at or near their edges, and where its own levels pointed to a narrower gap. So a place that symmetry doesn't fix is usually taken from those bands, and is only rough.", "The change that spin–orbit coupling makes to the gap is from HSE06 made self-consistent with it.", "Coordinates of k are in the reciprocal axes of the conventional cell."], "structure": {"cell": {"a": 5.798, "b": 9.986, "c": 12.916}, "sites": [["Tl", "8i", 0, 0, 0.3477], ["Ni", "4a", 0, 0, 0], ["Ni", "8e", 0.25, 0.25, 0], ["S", "16m", 0, 0.1666, 0.1112]], "relaxed_in": "r²SCAN", "starting_structure": "a calculated one, made by putting other elements into a structure from the Materials Project or the Crystallography Open Database and relaxing it with the learned potential PET-OMat"}, "values": {"band_gap_eV": 1.35, "gap_type": "indirect", "valence_top_at": "near k = (0.67, 0, 0)", "conduction_bottom_at": "Γ", "least_direct_gap_eV": 1.53, "least_direct_gap_at": "near k = (0.34, 1, 0.39)", "band_gap_with_spin_orbit_eV": 1.28, "least_direct_gap_with_spin_orbit_eV": 1.45}, "ground_state": {"method": "r²SCAN", "program": "dft", "energy_above_hull_meV_per_atom": 0, "band_gap_eV": 0.59, "band_gap_with_spin_orbit_eV": 0.53, "magnetic_order": "none"}, "run_times": {"this_property": ["HSE06 single point with band energies, 2 runs (9 atoms): 8 s (3×3×3 k-mesh, bands at 1 k-point) and 19 s (5×5×5 k-mesh, bands at 6 k-points) on 16 vCPUs.", "HSE06+SOC single point with band energies (9 atoms, 3×3×3 k-mesh, bands at 1 k-point): 31 s on 16 vCPUs (AMD EPYC).", "Together these used 15 vCPU-minutes."]}}